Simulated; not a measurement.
{"property": "binding energies and charge levels of a defect pair", "host": "zinc-blende GaAs", "formula": "GaAs", "space_group": "F-43m", "defect": "Mg on a site of Ga next to Se on a site of As", "symbol": "Mg_Ga–Se_As", "method": "The defects' values and the gaps are calculated by DFT, and not measured. The main ones are the hybrid HSE06's, with r²SCAN's beside them where those were obtained. The program is the DFT code, a plane-wave PAW code, at 420 eV, with one mean-value k-point in each supercell. In every functional the cell is held at r²SCAN's lattice, and the host's sites and the distances between them are r²SCAN's. At each charge r²SCAN relaxed many starts in the small cell (sites, bonds made or broken, spins and random moves), and the best of those in the main cell. HSE06 then relaxed the best few at the charges that might be stable, with further starts where a carrier might settle on one atom. In the main cell the lowest states' energies add r²SCAN's change from that k-point to a 2×2×2 mesh. Charged cells have Kumagai and Oba's correction (Phys. Rev. B 89, 195205), by our own code, with the static permittivity. Band edges are the perfect crystal's in the same functional, a hybrid's from a coarse mesh plus r²SCAN's change to a fine one, and they aren't shifted to the measured gap. As a check of the size, r²SCAN's lowest structures were relaxed again in the large cell. There is no spin–orbit coupling, dispersion term or vibrational energy. Each run's spin is collinear and fixed. Open shells with no net spin were tried only on dangling bonds in a covalent crystal, or where some moments had turned over by themselves. Holes on separate anions were mostly tried only with parallel spins, so their net spin is undecided.", "known_error": "Against 60 measured levels of pairs, most of them in Si and none a deep one in an oxide, this method's HSE06 missed by 0.09 eV on average and by at most 0.42, so close levels or spins may be in the wrong order, and 14 of the 60 came out metastable or at or beyond a band's edge. Against 18 measured binding energies HSE06 missed by 0.21 eV on average and by at most 0.74, nearly always binding too strongly. Other functionals' values weren't checked against measurements. Levels in wide-gap oxides and nitrides are probably less sure, since they move with the share of exact exchange. The large cell moved about 95% of r²SCAN's levels and bindings by 0.09 eV or less, though it tends to move a layered host's further. Searching 61 defects again, with three times the random moves, found a lower state in HSE06 for 5 of them, by 0.2 to 0.5 eV, and at 7 of 183 stable charges.", "definitions": "The two parts are nearest neighbours of their kinds of site, and an interstitial lies beside its partner or on an atom beside it. A binding energy is the separate parts' energy less the pair's, so it's positive where they attract. At a fixed charge the parts share it in the cheapest way that their counted states allow, which may leave a hole (h⁺) or an electron (e⁻) to the crystal. At a given Fermi level each has its own stable charge, and electrons come and go at that level. A neutral defect is the lowest of its neutral state and its charged ones with their carriers given to the crystal, at the band's edge or self-trapped. Each charge has the lowest sites, shape and spin that were found for it, so a level may join states on unlike sites. Levels are thermodynamic. Stable charges, structures and unlabelled values are HSE06's. A level at or just beyond an edge is of a localised state, and may lie inside the real gap, above all where HSE06's is too narrow. Another functional's values are for the same charges, from its own valence band, and may lie outside its own gap. They're left out where no such state was obtained in it, or its lowest isn't counted. A state isn't counted if a carrier has over 30% of its weight spread on the far half of the atoms, so shallow, hydrogen-like levels are missing, and such a donor or acceptor shows as charged across the gap. Nor is one in which the host breaks down at an extreme charge, by joining its anions with more holes than the parts bring or by further atoms leaving their sites, though most that have a milder charge's shape do count, as do most pairs with v_O at +2. Such states weren't searched in full. A state's energy is its cell's less the perfect cell's, with its electrons exchanged at the valence band's top and no reservoir for its atoms. Its nearest atoms are in Å from its middle. An atom's moment is the spin in its share of the cell, which can be a neighbour's dangling bond's. A small v is a vacancy.", "notes_with_values_in_HSE06_unless_they_name_another_method": [], "band_gap_eV": {"HSE06": 1.35, "r2SCAN": 0.96}, "binding_energies": {"at_fixed_charge": [{"reaction": "Mg_Ga(-1) + Se_As(+1) → Mg_Ga–Se_As(0)", "binding_eV": {"HSE06": 0.68, "r2SCAN": 0.66, "r2SCAN_in_the_large_cell": 0.66}}], "by_fermi_level_in_HSE06": [{"fermi_level": "the valence band's top", "reaction": "Mg_Ga(-1) + Se_As(+1) → Mg_Ga–Se_As(0)", "binding_eV": {"HSE06": 0.68}}, {"fermi_level": "mid-gap", "reaction": "Mg_Ga(-1) + Se_As(+1) → Mg_Ga–Se_As(0)", "binding_eV": {"HSE06": 0.68}}, {"fermi_level": "the conduction band's bottom", "reaction": "Mg_Ga(-1) + Se_As(+1) → Mg_Ga–Se_As(0)", "binding_eV": {"HSE06": 0.68}}], "between_neutral_defects_in_HSE06": {"binding_eV": {"HSE06": 2.02}, "with_their_carriers_in_the_crystal": ["Mg_Ga(-1)", "Se_As(+1)"]}, "further_apart_in_r2SCAN": {"charge": 0, "about": "Some pairings beyond nearest neighbours, on the nearest pair's kinds of site, each relaxed once at its spin, with no search. A negative energy means that it's bound more strongly.", "pairings": [{"sites_apart_Å": 4.7, "energy_above_the_nearest_pair_eV": {"r2SCAN": 0.44}}]}}, "stable_charges_in_HSE06": [0], "charge_transition_levels": [], "parts_alone": {"Mg_Ga": {"stable_charges_in_HSE06": [-1], "charge_transition_levels": []}, "Se_As": {"stable_charges_in_HSE06": [1], "charge_transition_levels": []}}, "states": [{"method": "HSE06, with r²SCAN's change to the finer mesh in its energy", "charge": 0, "stable_for_fermi_levels_eV": [0.0, 1.35], "net_spin_μB": 0, "structure": "One Mg lies on a 4-fold site of Ga, with 3 As at 2.53 Å and 1 Se at 2.59 Å. One Se lies on a 4-fold site of As, with 3 Ga at 2.52 Å and 1 Mg at 2.59 Å. Those two atoms are 2.59 Å apart.", "energy_eV": {"HSE06": 1245.418}, "of_which_Kumagai_Oba_correction_eV": 0, "nearest_atoms": ["Mg -0.75 0.75 0.75", "Se 0.75 -0.75 -0.75", "Ga 2.14 -2.14 0.82", "Ga 2.15 0.82 -2.15", "Ga -0.82 -2.15 -2.15", "As 0.70 2.22 2.21", "As -2.22 -0.70 2.21", "As -2.22 2.22 -0.70"]}], "search": {"charges_tried": [-2, -1, 0, 1, 2], "r2SCAN_relaxations_in_the_small_cell": 251, "r2SCAN_relaxations_in_the_main_cell": 11, "HSE06_relaxations": 1}, "host_crystal": {"lattice": "relaxed in r²SCAN", "primitive_cell_Å": ["2.8335 -2.8335 0.0000", "-2.8335 0.0000 -2.8333", "2.8335 2.8335 0.0000"], "atoms_Å": ["Ga 0.0000 0.0000 0.0000", "As 1.4167 -1.4167 -1.4167"], "static_permittivity_in_r2SCAN_xx_yy_zz": [13.6, 13.6, 13.6], "supercells": {"small": {"atoms": 64, "nearest_image_Å": 11.3}, "main": {"atoms": 216, "nearest_image_Å": 17.0, "matrix": [[3, 6, 3], [3, 0, 3], [3, 0, -3]], "k_point": [0.23, -0.23, -0.25]}, "large": {"atoms": 440, "nearest_image_Å": 23.7}}}, "run_times": ["search of many r²SCAN relaxations, four at a time, in the small cell, 9 runs (64 atoms): 618 to 2,208 s each on 16 vCPUs (AMD EPYC).", "r²SCAN relaxation, in the main cell: 72 s on 32 vCPUs (AMD EPYC).", "r²SCAN relaxation, in the main cell, 12 runs: 7 to 16 s each on one H100.", "HSE06 band edges, in the primitive cell (2 atoms): 15 s on 32 vCPUs (AMD EPYC).", "r²SCAN band edges, in the primitive cell, 2 runs (2 atoms): 6 to 25 s each on 32 vCPUs (AMD EPYC).", "HSE06 relaxation, in the main cell, 2 runs: 16 to 20 s each on one H100.", "r²SCAN single point, in the main cell on 2×2×2 k-points: 273 s on 32 vCPUs (AMD EPYC).", "r²SCAN single point, in the main cell on 2×2×2 k-points, 6 runs: 11 s each on one H100.", "r²SCAN single point, in the main cell: 5 s on one H100.", "r²SCAN relaxation, in the large cell, 2 runs: 14 to 17 s each on one H100."]}